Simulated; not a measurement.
{"formula": "Mg6GeO8", "space_group": "Fm-3m", "property": "point defect", "of": {"defect": "Sb on Ge's site"}, "method": {"name": "HSE06 supercell at one k-point, with the atoms held where r²SCAN left them after a search in PBEsol, and corrected for its size", "program": "VASP 6.6.1, with our DFT code for the band gap and the permittivities, and pydefect 0.10.1 for the correction", "known_error": "Twenty donors' levels were 0.13 eV from measured ones on average, but the eight deeper than 0.1 eV were 0.3 off and the worst 1.2."}, "notes": ["Charges from +1 to −1 were calculated, in a supercell of 90 atoms whose images lie 10.3 Å apart. There, at one mean-value k-point, away from Γ, VASP relaxed eight defect structures with PBEsol, and then, with r²SCAN, the best at each charge that the defect held. A relaxation stops, often at its first step in the second functional, once it is predicted to gain under 4 meV more in the first or 8 meV in the second, and that gain is counted. One that runs out of steps may have up to 50 meV left. The size correction (after Kumagai and Oba) uses a static permittivity of 8.7.", "Only the nearest neighbours are listed, so longer bonds may be left out.", "The remaining notes are on the crystal's structure and ground state.", "The gap in r²SCAN is typically 20 to 30% too narrow, by our tests."], "caution": "Some of these results are doubtful; see the notes after them.", "structure": {"cell": {"a": 8.386}, "sites": [["Mg", "24d", 0, 0.25, 0.25], ["Ge", "4a", 0, 0, 0], ["O", "8c", 0.25, 0.25, 0.25], ["O", "24e", 0.2274, 0, 0]], "relaxed_in": "r²SCAN", "starting_structure": "a calculated one from the Alexandria database"}, "values": {"host_band_gap_eV": 6.18, "stable_charges": [1, -1], "further_charges_may_be_stable": true, "transition_levels": [{"charges": "+1/-1", "above_valence_band_eV": 5.47, "below_conduction_band_eV": 0.72}]}, "ground_state": {"method": "r²SCAN", "program": "our DFT code", "energy_above_hull_meV_per_atom": 11, "magnetic_order": "none"}, "notes_on_the_results": {"notes": ["VASP then ran HSE06 on three of the defect's structures and on the perfect cell, with the atoms held. Those are the states that were stable in r²SCAN or might become so, and the hybrid hasn't tested any other charge. The valence-band top is the perfect cell's highest level, moved by r²SCAN's step from its k-point to the true top, and the gap of 6.2 eV is HSE06's by our DFT code.", "As the Fermi level rises through the gap, the defect's charge goes from +1 to −1. (+1/−1) lies 5.47 eV above the valence-band top and 0.72 eV below the conduction-band bottom. It takes more than one electron at once, but there the charge 0 lies 0.10 eV higher, so near that a negative U isn't shown.", "Counting from the valence-band top, the study from r²SCAN's energies, in the same gap, has (+1/0) at 4.60 eV. That study's energy at a charge of 0 isn't plain r²SCAN's, whose self-interaction tends to spread a carrier. The trapped electron's energy is taken from its orbital, as calculated in the same structure without that carrier. Not all of that study's levels are settled.", "At a charge of +1, it has 6 O at 1.98 Å, where Ge had 6 O at 1.91 Å. At a charge of −1, it has 6 O at 2.22 Å, where Ge had 6 O at 1.91 Å.", "With self-interaction taken out, the study in r²SCAN traps an electron 1.58 eV from the conduction-band bottom, at a charge of 0. Methods can differ by half an eV or more on such a carrier, even on one structure.", "No starting structure put a second electron into the first one's distortion, so a state with two may lie lower than any here, which would deepen its level or add one.", "HSE06 often makes so wide a gap too narrow, by a few tenths of an eV or, in the widest, by over 2 eV, so levels may lie further from one edge or both than is given, and one just inside the true gap may be missed."]}, "run_times": {"this_property": ["Our DFT code, r²SCAN single point (15 atoms, 4×4×4 k-mesh): 4 s on 4 vCPUs (AMD EPYC).", "Our DFT code, HSE06 single point with band energies (15 atoms, 4×4×4 k-mesh, bands at 1 k-point): 19 s on 16 vCPUs (AMD EPYC).", "Our DFT code, r²SCAN single point with band energies (15 atoms, 5×5×5 k-mesh, bands at 4 k-points): 4 s on 4 vCPUs (AMD EPYC).", "Our DFT code, r²SCAN DFPT Γ-point phonons, permittivity and Born charges with their ground state (15 atoms, 4×4×4 k-mesh, further k-points of its own for the field's response): 16 s on 16 vCPUs (AMD EPYC).", "pydefect, finite-size charge corrections, 14 runs: 2 to 4 s each on 4 vCPUs (AMD EPYC), summing to 41 s.", "Its runs, timed or not, include those on the perfect crystal, and the semilocal search for the defect's structures."]}}